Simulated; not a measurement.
{"formula": "RbNaTiO3", "space_group": "C2/c", "property": "elastic stiffness", "method": {"name": "r²SCAN, from the stresses under strains of about 1% with the atoms relaxed, at 0 K", "program": "dft", "known_error": "In our tests of r²SCAN on semiconductors and insulators without moments, the bulk modulus was typically 6% from the measured one (167 crystals), and the shear modulus 4%, mostly too high (57)."}, "notes": ["The constants are the independent ones, in Voigt's notation, with x along a and y in the plane of a and b.", "The first three moduli are a polycrystal's, as Hill's means of Reuss's and Voigt's bounds, and they give the sound speeds and the Debye temperature. The hydrostatic bulk modulus is a single crystal's, in the limit of zero pressure. The minimum conductivity is Cahill's estimate of what vibrations alone would carry in the same solid fully disordered, at high temperature, and isn't the crystal's.", "An elastically stable crystal can still have unstable vibrations.", "The remaining notes are on the crystal's structure and ground state.", "In a wide-gap oxide of Ti, V, Nb, Ta, Mo or W, the gap in r²SCAN is typically 0 to 15% below the measured edge of absorption, by our tests."], "caution": "Some of these results are doubtful; see the notes after them.", "structure": {"cell": {"a": 5.879, "b": 10.965, "c": 5.54, "beta": 92.3}, "sites": [["Rb", "4e", 0, 0.2326, 0.25], ["Na", "4e", 0, 0.9244, 0.25], ["Ti", "4e", 0, 0.5517, 0.25], ["O", "4e", 0, 0.7118, 0.25], ["O", "8f", 0.2146, 0.4924, 0.4985]], "relaxed_in": "r²SCAN", "starting_structure": "a calculated one from the Materials Project"}, "values": {"bulk_modulus_GPa": 68.2, "shear_modulus_GPa": 21.9, "young_modulus_GPa": 59.3, "poisson_ratio": 0.36, "elastically_stable": true, "elastic_constants_GPa": {"C11": 144, "C12": 31.6, "C13": 20.7, "C22": 95.2, "C23": 40.3, "C33": 223, "C44": 29.4, "C55": 2.9, "C66": 18.8, "C15": -2.3, "C25": 1.8, "C35": -9.7, "C46": -0.9}, "density_g_per_cm3": 3.8, "hydrostatic_bulk_modulus_GPa": 64.5, "bulk_modulus_bounds_GPa": [64.5, 71.9], "shear_modulus_bounds_GPa": [8.9, 34.8], "universal_anisotropy_index": 15, "bulk_over_shear_modulus": 3.12, "young_moduli_along_x_y_z_GPa": [130, 76.5, 168], "linear_compressibilities_along_x_y_z_per_TPa": [5.06, 7.31, 3.12], "longitudinal_sound_speed_km_per_s": 5.06, "transverse_sound_speed_km_per_s": 2.4, "mean_sound_speed_km_per_s": 2.7, "debye_temperature_K": 327, "minimum_lattice_thermal_conductivity_W_per_m_K": 0.91}, "ground_state": {"method": "r²SCAN", "program": "dft", "energy_above_hull_meV_per_atom": 0, "magnetic_order": "none"}, "notes_on_the_results": {"notes": ["The crystal is so anisotropic that its polycrystal's shear modulus, and what follows from that, is only a rough guide."]}, "run_times": {"this_property": ["r²SCAN relaxation in a fixed cell for the elastic constants, 3 runs (12 atoms, 120 k-points): from 17 s (2 steps) to 33 s (5 steps) on 4 vCPUs (Intel Xeon), summing to 74 s.", "r²SCAN relaxation in a fixed cell for the elastic constants, 6 runs (12 atoms, 120 k-points): from 9 s (5 steps) to 22 s (7 steps) on 16 vCPUs, summing to 79 s.", "Together these used 26 vCPU-minutes."]}}